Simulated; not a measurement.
{"formula": "Ag4Au5Zn", "space_group": "P4/mmm", "property": "relaxed structure and formation energy", "method": {"name": "r²SCAN", "program": "dft", "known_error": "On alloys and other crystals with few anions or none in our tests, it missed measured formation enthalpies by 0.05 eV per atom and volumes by 1.5% on average. Its competing phases and elements may have used any of our builds. Put on one zero, their energies agreed within 0.13 meV per atom in nine of ten, but about one magnetic run in fifty ended in another state."}, "notes": ["A learned potential took the relaxation's first steps, and DFT finished it. No distortion of lower symmetry was looked for, except any that an order of spins or orbitals brings, so the crystal may be unstable against one.", "The values with spin–orbit coupling rest on a further run, with no atom moved. All the others leave it out.", "The hull is built from a list of measured and predicted phases of these elements, in the same method. Most of those were relaxed by a learned potential and then loosely by DFT, which in a few left the potential's cell as it was.", "In our tests the cohesive energies of 22 transition metals missed by 0.4 eV per atom on average, and a compound carries its elements' errors in proportion.", "The states at the Fermi level are averaged over about 0.1 eV.", "A label such as Ag1 counts that element's sites, in the structure's order.", "The formation energy is relative to fcc Ag, fcc Au and hcp Zn.", "Our list of phases has no other structure of this formula, so none was compared."], "structure": {"cell": {"a": 2.91, "c": 20.096}, "sites": [["Ag", "2g", 0, 0, 0.1023], ["Ag", "2g", 0, 0, 0.3069], ["Au", "1c", 0.5, 0.5, 0], ["Au", "2h", 0.5, 0.5, 0.2046], ["Au", "2h", 0.5, 0.5, 0.4115], ["Zn", "1b", 0, 0, 0.5]], "relaxed_in": "r²SCAN", "before_relaxation": {"source": "a calculated one from the Alexandria database", "space_group": "P4/mmm", "cell": {"a": 2.906, "c": 20.813}, "sites": [["Ag", "2g", 0, 0, 0.102], ["Ag", "2g", 0, 0, 0.3064], ["Au", "1c", 0.5, 0.5, 0], ["Au", "2h", 0.5, 0.5, 0.2043], ["Au", "2h", 0.5, 0.5, 0.4108], ["Zn", "1b", 0, 0, 0.5]]}}, "values": {"formation_energy_eV_per_atom": -0.11, "energy_above_hull_meV_per_atom": 1, "cohesive_energy_eV_per_atom": 3.12, "band_gap_eV": 0.0, "states_at_fermi_level_per_eV_per_atom": 0.27, "unenhanced_sommerfeld_coefficient_mJ_per_K2_per_mol_of_atoms": 0.64, "density_g_per_cm3": 14.46, "volume_Å3_per_atom": 17.02, "magnetic_order": "none", "formation_energy_with_spin_orbit_eV_per_atom": -0.111, "band_gap_with_spin_orbit_eV": 0.0, "states_at_fermi_level_with_spin_orbit_per_eV_per_atom": 0.28, "dimensions_of_bonding": 3, "is_polar": false, "nearest_neighbours_Å": {"Au–Zn": 2.72, "Ag–Au": 2.91}, "neighbours": {"Ag1": "8 Au at 2.91 Å and 4 Ag at 2.91 Å [cuboctahedron]", "Ag2": "8 Au (4 at 2.91 and 4 at 2.94 Å) and 4 Ag at 2.91 Å [cuboctahedron]", "Au1": "8 Ag at 2.91 Å and 4 Au at 2.91 Å [cuboctahedron]", "Au2": "8 Ag at 2.91 Å and 4 Au at 2.91 Å [cuboctahedron]", "Au3": "4 Zn at 2.72 Å, 4 Au at 2.91 Å and 4 Ag at 2.94 Å [cuboctahedron]", "Zn": "8 Au at 2.72 Å and 4 Zn at 2.91 Å [cuboctahedron]"}, "shortest_distances_of_other_pairs_Å": {"Ag–Zn": 3.88}, "lowest_mixture_of_other_formulas": [{"formula": "AgAu", "space_group": "P4/mmm", "share_of_atoms": 0.6, "formation_energy_eV_per_atom": -0.079, "structure_is_by_analogy": true}, {"formula": "AgAu2Zn", "space_group": "P4/mmm", "share_of_atoms": 0.4, "formation_energy_eV_per_atom": -0.162, "structure_is_by_analogy": true}], "energy_above_that_mixture_meV_per_atom": 1}, "notes_on_the_results": {"notes": ["The relaxed crystal is itself among the listed phases, one from Alexandria.", "No lower state came from starting with parallel spins."]}, "run_times": {"relaxation_and_ground_state": ["The learned potential PET-MAD, first guess at the structure, which DFT may not use (10 atoms): 10 s on 4 vCPUs (AMD EPYC).", "r²SCAN single point, 5 runs (10 atoms): from 13 s (64 k-points, spin-polarised) to 23 s (576 k-points) on 4 vCPUs, summing to 91 s.", "r²SCAN relaxation, 2 runs (10 atoms, 5 steps): 11 s (242 k-points) and 15 s (576 k-points) on 16 vCPUs (AMD EPYC).", "r²SCAN single point with band energies (10 atoms, 256 k-points, bands at 155 k-points): 11 s on 16 vCPUs (AMD EPYC).", "r²SCAN single point with density of states (10 atoms, 98 k-points, 784-point k-mesh for the density of states): 23 s on 4 vCPUs (AMD EPYC).", "r²SCAN+SOC single point with density of states (10 atoms, 98 k-points, 784-point k-mesh for the density of states): 24 s on 16 vCPUs (AMD EPYC).", "Together these used 25 vCPU-minutes."]}}